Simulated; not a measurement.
{"material": "amorphous As₃₄In₆Se₆₀", "nominal_atomic_percent": {"As": 34.0, "In": 6.0, "Se": 60.0}, "how_its_cells_were_made": "A learned potential (a NEP) cooled 6 melts of about 100 atoms (starting temperature 1200 K) at 0.7 K/ps, under 0.3 GPa, and another, PET-MAD, annealed them. VASP, in r²SCAN+rVV10 without spin, then relaxed each glass's atoms and volume at 0 K. The melts were cooled under a load, which was chosen to bring six trial glasses near their measured densities. So fast a quench leaves more disorder than a real glass has, and the composition may really crystallise or unmix.", "cells": 6, "density": {"method": "The volume that VASP's r²SCAN+rVV10 gave after the learned potential's quench.", "known_error": "It was about 4% under the measured density in 32 chalcogenide glasses and films.", "g_per_cm3": 4.56}, "thermal_conductivity": {"method": "Calculated by the harmonic theory of Allen and Feldman, in r²SCAN+rVV10 without spin, by our plane-wave PAW DFT code. That relaxed each cell's atoms again at its volume, to 0.003 eV/Å, and found its force constants by perturbation theory, at 300 eV and Γ. They were interpolated to 4×4×4 wavevectors, with the long-ranged forces of the Born charges. Those forces are left out in cells 2, 4, 5 and 6, where the filled and empty levels at that k-point, which may be a defect's, lie within 0.5 eV, and the levels there are smeared by 0.05 eV. A mode's diffusivity sums its couplings to the others by the heat flux, and we gave that sum's delta function a Gaussian's standard deviation of 0.38 to 0.39 meV, which is four spacings of the lower half of the modes. The modes have Bose–Einstein statistics, and the structure is frozen at every temperature. Anharmonicity, the long free paths of sound waves, any electrons' heat and a film's interfaces are left out.", "known_error": "It usually reads low, and it failed its check on changes. For about 35 chalcogenide glasses and films at room temperature, it gave a median of about 0.75 of the measured value, and 0.6 to 1.15 for eight in ten. Most bulk selenides read about 0.7, as did Ge₂Sb₂Te₅, the best-measured film, while one laboratory's films and two Te-rich glasses mostly read high. It followed the changes among bulk Ge–Ga–Se glasses, but among like tellurides it did worse than assuming none. Other temperatures are unchecked, and many such glasses soften or crystallise below 600 K.", "numerical_tests": "In tests on about ten chalcogenide cells, another k-point moved the value at 300 K by up to 4%, and the recommended 500 eV by about 1% at most. Leaving out the Born charges' forces lowered it by 2 to 6%. VASP's force constants, with our own sum, gave 7% more in one cell. Twice the atoms moved GeSe₂'s by −1 ± 3%.", "cautions": ["Some of these results are doubtful; see the notes after them."], "at_300_k_w_per_m_k": 0.149, "its_standard_error_over_the_cells": 0.003, "by_cell_at_300_k_w_per_m_k": {"1": 0.149, "2": 0.161, "3": 0.152, "4": 0.145, "5": 0.14, "6": 0.15}, "thermal_diffusivity_at_300_k_mm2_per_s": 0.11, "by_temperature_w_per_m_k": {"100 K": 0.134, "150 K": 0.143, "200 K": 0.146, "250 K": 0.148, "300 K": 0.149, "400 K": 0.15, "500 K": 0.151, "600 K": 0.151}, "notes_on_the_results": {"cautions": ["In cells 2 and 6, some interpolated modes away from Γ are imaginary, and are left out."]}}, "minimum_thermal_conductivity": {"method": "Cahill and Pohl's formula, for comparison, with the speeds of sound from Voigt's averages of VASP's r²SCAN+rVV10 elastic constants. For those a learned potential proposed how the ions follow a strain.", "known_error": "It reads high. For about 35 chalcogenides, the value at 300 K was a median 1.3 times the measured one, and 1.1 to 2.1 for eight in ten. Such cells' Young's moduli average about 14% under the measured ones, so the speeds are probably a little low.", "longitudinal_and_transverse_speeds_km_per_s": [2.23, 1.18], "at_300_k_w_per_m_k": 0.27, "at_high_temperature_w_per_m_k": 0.27}, "thermodynamics": {"method": "Our harmonic sums over the same r²SCAN+rVV10 modes of our DFT code, at constant volume.", "known_error": "They weren't checked against measurements. They leave out anharmonicity, expansion, the glass transition and the configurational entropy.", "heat_capacity_j_per_g_k": {"100 K": 0.222, "150 K": 0.263, "200 K": 0.282, "250 K": 0.292, "300 K": 0.298, "400 K": 0.304, "500 K": 0.307, "600 K": 0.309}, "vibrational_entropy_at_300_k_j_per_k_and_mole_of_atoms": 42.3, "zero_point_energy_mev_per_atom": 25.5}, "vibrations": {"method": "Our sums over the same harmonic r²SCAN+rVV10 modes and Allen–Feldman diffusivities of our DFT code, with the cells pooled. A participation ratio is 1 where all atoms share a mode's energy equally.", "known_error": "They weren't checked against measurements. In four cells of various glasses, VASP's wavenumbers agreed within about 5 cm⁻¹ (root mean square). So small a cell describes the lowest band poorly, and overstates a localised mode's participation ratio.", "columns": ["per cent of the modes", "their mean diffusivity in mm²/s", "per cent of the conductivity at 300 K", "their mean participation ratio at Γ", "per cent of the infrared intensity at Γ, by the Born charges of cells 1 and 3"], "by_wavenumber_per_cm": {"0 to 20": [3.0, 0.427, 12.3, 0.43, 0.3], "20 to 40": [9.1, 0.274, 23.9, 0.5, 1.4], "40 to 60": [11.0, 0.195, 20.4, 0.47, 2.2], "60 to 80": [10.7, 0.146, 14.8, 0.44, 3.3], "80 to 100": [9.6, 0.107, 9.6, 0.4, 3.4], "100 to 120": [7.9, 0.08, 5.9, 0.36, 2.6], "120 to 140": [5.5, 0.046, 2.4, 0.25, 3.3], "140 to 160": [4.2, 0.023, 0.9, 0.15, 4.5], "160 to 180": [3.1, 0.018, 0.5, 0.08, 9.0], "180 to 200": [3.7, 0.027, 0.9, 0.12, 14.5], "200 to 220": [6.6, 0.035, 2.0, 0.2, 22.4], "220 to 240": [9.0, 0.037, 2.9, 0.22, 17.9], "240 to 260": [9.1, 0.03, 2.3, 0.19, 7.3], "260 to 280": [6.4, 0.023, 1.2, 0.13, 6.8], "280 to 300": [1.1, 0.01, 0.1, 0.07, 1.3], "300 to 320": [0.1, 0.0, 0.0, 0.02, 0.0]}}, "run_times": ["r²SCAN+rVV10 relaxation, perturbation theory with a field and Allen–Feldman sums in our DFT code, 2 runs (100 atoms): 1,040 to 1,221 s each on 16 vCPUs (AMD EPYC).", "r²SCAN+rVV10 relaxation, perturbation theory and Allen–Feldman sums in our DFT code, 4 runs (100 atoms): 943 to 1,590 s each on 16 vCPUs (AMD EPYC)."]}